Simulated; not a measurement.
{"formula": "La2Ir2Ga3", "space_group": "C2/m", "property": "orbital make-up of the electronic states", "method": {"name": "r²SCAN, with Löwdin's projections of the states", "program": "our DFT code", "known_error": "In our tests on 61 crystals, our DFT code and VASP agreed within 0.05 eV on a centre and 1 point on a share nine times in ten, but another choice of orbitals often changes a share by 10 to 60% of itself, and typically moves a centre by 0.1 eV, or by 0.3 for an early metal's d and 0.7 for a metal's p."}, "notes": ["Our DFT code projects the states on free atoms' orbitals, made orthogonal by Löwdin's method, and our own script averages over energy, so counts and shares are approximate.", "A shell's centre is the mean energy of the middle 80% of its filled states, over all its element's atoms, and its marks are the means around their 10% and 90% points. Its count includes its share of the bonds, so a formally empty shell has one too.", "Energies are from the Fermi level, and states are counted down to −12 eV, or −17 for La 5d, Ga 4s and Ga 4p. A shell may have gaps between its marks, so its centre is a mean and needn't be a level. Weight in a distant band can pull a mark far out, and the centre too.", "Densities of states are of both spins, and are converged to about 5%, except beside narrow peaks and in dips. Those at the Fermi level are averaged over about 0.1 eV, so beside a steep edge they take in its tail.", "The rest of the states lies in shells that aren't named, such as most elements' outer s, or in no orbital, as between the atoms. Most metals' empty p shells aren't projected on, so their neighbours' counts and shares take in part of that weight.", "The d shell of La is wide enough to take in part of the neighbours' states, so its weight in the filled states and at the Fermi level can be too high.", "The f shell of La is empty in the free atom, so its count is mixed in from other states, and its weight in the filled states and at the Fermi level depends much on the projection.", "These states are calculated without spin–orbit coupling, which would split Ir 5d."], "values": {"filled_shells": {"La 5d": {"electrons_per_atom": 2.1, "centre_eV": -2.66, "lower_mark_eV": -6.6, "upper_mark_eV": -0.4}, "La 4f": {"electrons_per_atom": 0.2, "centre_eV": -1.85, "lower_mark_eV": -4.2, "upper_mark_eV": -0.3}, "Ir 5d": {"electrons_per_atom": 8.0, "centre_eV": -2.79, "lower_mark_eV": -4.6, "upper_mark_eV": -1.4}, "Ga 4s": {"electrons_per_atom": 1.1, "centre_eV": -6.82, "lower_mark_eV": -9.0, "upper_mark_eV": -2.3}, "Ga 4p": {"electrons_per_atom": 2.0, "centre_eV": -3.19, "lower_mark_eV": -7.0, "upper_mark_eV": -0.6}}, "states_at_the_fermi_level_per_eV_per_atom": 0.55, "mean_states_per_eV_per_atom_in_ranges_from_the_fermi_level": {"−1.5 to 0 eV": 0.5, "−0.3 to 0 eV": 0.51, "0 to 0.3 eV": 0.57, "0 to 1.5 eV": 0.6}, "shares_at_the_fermi_level_percent": {"La 5d": 34, "Ga 4p": 29, "Ir 5d": 20, "La 4f": 5, "Ga 4s": 3, "the rest": 9}, "states_at_the_fermi_level_per_eV_per_atom_of_its_element": {"La 5d": 0.66, "La 4f": 0.09, "Ir 5d": 0.38, "Ga 4s": 0.044, "Ga 4p": 0.37}}, "structure": {"cell": {"a": 10.711, "b": 4.149, "c": 7.318, "beta": 117.15}, "sites": [["La", "4i", 0.3581, 0, 0.2363], ["Ir", "4i", 0.3666, 0, 0.7973], ["Ga", "2a", 0, 0, 0], ["Ga", "4i", 0.1469, 0, 0.4372]], "relaxed_in": "r²SCAN", "starting_structure": "a calculated one from the Alexandria database"}, "ground_state": {"method": "r²SCAN", "program": "our DFT code", "energy_above_hull_meV_per_atom": 50, "magnetic_order": "none"}, "notes_on_the_results": {"notes": ["Within 1.5 eV of the Fermi level the density of states, per eV and atom and averaged over about 0.1 eV, is highest (0.75) at the lower end of that range. Within 1.5 eV of the Fermi level it is lowest (0.39) at −0.35 eV."]}, "run_times": {"this_property": ["Our DFT code, r²SCAN single point with density of states (7 atoms, 10×10×10 k-mesh, 18×18×18 k-mesh for the density of states): 54 s on 16 vCPUs (AMD EPYC)."]}}